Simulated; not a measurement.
{"material": "amorphous Si₀.₈Al₀.₂O₁.₉ on InGaAs₂", "family": "amorphous insulators on silicon, germanium and other cubic channels", "design": {"channel": "InGaAs2", "host": "Si", "guest": "Al", "share": 0.2, "nitrogen": 0}, "what": "one periodic stack of amorphous Si₀.₈Al₀.₂O₁.₉ and InGaAs₂(001), with two interfaces", "formula": "Al12Ga24In24As40O126Si48", "method": "A stack is periodic, with two abrupt interfaces on InGaAs₂(001), and has no native oxide, interlayer, hydrogen or fixed charge. Both of the channel's faces end in Ga and In. The insulator has just enough extra anions to take the electrons of the faces' cut bonds. The channel is an unstrained, ordered cell of eight atoms, and not a random alloy. The insulator was melted and quenched between the faces by the learned potential PET-MAD, with every mass set to 25 u, under restraints that keep the channel whole, its back bonds free of anions, the anions apart and the film unpolarised. Then r²SCAN relaxed it for up to about eight steps at one k-point, with the channel's inner planes held, and lined up the two sides by the potentials at their atoms. The insulator's edges are medians over 6 cells of the glass alone, which PET-MAD quenched and r²SCAN relaxed. They are from PBE0 with 1/ε∞ of exact exchange, in one snapshot of PET-MAD's zero-point and 300 K vibrations. The channel's edges are HSE06's at r²SCAN's lattice, with the valence edge raised as spin–orbit coupling raises r²SCAN's. The code is our DFT code, but for the channel's lattice and spin–orbit shift and the glass's ε∞, which are VASP's.", "check_against_measurements": {"summary": "This method failed its check, against internal photoemission from one group on 12 channels and photoemission from seven groups on silicon. Between channels, a change in the insulator's conduction edge over the channel's valence edge was 0.68 eV off (root mean square), where 0.5 was allowed and predicting no change gives 0.70. A change of insulator was 0.69 eV off for electrons, against 0.64, and 0.87 for holes, against 0.92. Without silica, both were about twice as far off as predicting no change. Against internal photoemission, the conduction edges of insulators other than silica lay 0.5 eV too low on silicon, on average, and 0.5 eV too high on germanium. Barriers for holes were 0.7 eV too high on average, and Al₂O₃'s and HfO₂'s on silicon 0.9 to 2.3 eV too high. Nine of the alloy channels weren't compared, SiGe among them. The channel's gap, which the barrier for electrons subtracts, is unchecked, as are the density, the permittivity and the bonds.", "properties": {}}, "caveats": ["The potential feels no long-range field, and it sets where the ions near the interface end up, and so the interface's dipole. Melting eight pairs again in r²SCAN moved their mean barriers by up to 0.7 eV, and the standard errors leave that out.", "A stack has a gap if r²SCAN gives it over 0.3 eV at its one k-point. The others are averaged in, and the mean is unsound if they are the majority.", "By our own rule, a cell is partly crystallised if its cations' strongest Bragg peak is over half a perfect crystal's. Glassy ones have 0.15 to 0.4 of it, and some lie between.", "The hybrid's gaps of these glasses can miss those of real films by about 2 eV either way. Silica's is 9.9 eV against a measured 8.9 (Afanas'ev and Stesmans, 2000)."], "this_stack": {"electron_barrier_ev": 4.049, "hole_barrier_ev": 4.408, "r2scan_gap_at_one_k_point_ev": 1.384}, "mean_of_all_stacks": {"electron_barrier_ev": 4.375, "hole_barrier_ev": 4.082, "percent_with_a_gap": 100.0}, "partly_crystallised": false, "strongest_bragg_peak_of_the_cations": 0.138, "mean_atom_of_the_channel_faces": {"bonds_to_insulator_anions": 2.125, "bonds_to_insulator_cations": 0.0, "bonds_along_the_face": 0.0, "share_with_under_four_bonds": 0.062}, "largest_force_left_ev_angstrom": 0.034, "quench_ps": 13.8, "structure_from_learned_potential": {"lattice_angstrom": [[11.782, 0.0, 0.0], [0.0, 11.782, 0.0], [0.0, 0.0, 35.159]], "sites_fractional": [["Ga", 0.983, 0.9683, 0.4031], ["In", 0.288, 0.2838, 0.4161], ["Ga", 0.9899, 0.5085, 0.41], ["In", 0.2864, 0.7778, 0.4305], ["Ga", 0.4818, 0.9979, 0.4168], ["In", 0.7141, 0.1987, 0.4225], ["Ga", 0.5271, 0.4922, 0.4185], ["In", 0.765, 0.8023, 0.4236], ["As", 0.1189, 0.3762, 0.3769], ["As", 0.3879, 0.1333, 0.3734], ["As", 0.1357, 0.8616, 0.3769], ["As", 0.3985, 0.6309, 0.3832], ["As", 0.6199, 0.3552, 0.3761], ["As", 0.8854, 0.1314, 0.3774], ["As", 0.6104, 0.8783, 0.3766], ["As", 0.8762, 0.6482, 0.3766], ["Ga", 0.005, 0.253, 0.3345], ["In", 0.2513, 0.0027, 0.3349], ["Ga", 0.0032, 0.7523, 0.3344], ["In", 0.2583, 0.5087, 0.3378], ["Ga", 0.501, 0.2494, 0.3321], ["In", 0.7499, 0.0003, 0.3351], ["Ga", 0.502, 0.7476, 0.3359], ["In", 0.7524, 0.502, 0.3373], ["As", 0.1151, 0.125, 0.2932], ["As", 0.385, 0.375, 0.2932], ["As", 0.1151, 0.625, 0.2932], ["As", 0.385, 0.875, 0.2932], ["As", 0.6151, 0.125, 0.2932], ["As", 0.885, 0.375, 0.2932], ["As", 0.6151, 0.625, 0.2932], ["As", 0.885, 0.875, 0.2932], ["Ga", 0.0, 0.0, 0.2513], ["In", 0.25, 0.25, 0.2513], ["Ga", 0.0, 0.5, 0.2513], ["In", 0.25, 0.75, 0.2513], ["Ga", 0.5, 0.0, 0.2513], ["In", 0.75, 0.25, 0.2513], ["Ga", 0.5, 0.5, 0.2513], ["In", 0.75, 0.75, 0.2513], ["As", 0.1151, 0.375, 0.2094], ["As", 0.385, 0.125, 0.2094], ["As", 0.1151, 0.875, 0.2094], ["As", 0.385, 0.625, 0.2094], ["As", 0.6151, 0.375, 0.2094], ["As", 0.885, 0.125, 0.2094], ["As", 0.6151, 0.875, 0.2094], ["As", 0.885, 0.625, 0.2094], ["Ga", 0.0, 0.25, 0.1675], ["In", 0.25, 0.0, 0.1675], ["Ga", 0.0, 0.75, 0.1675], ["In", 0.25, 0.5, 0.1675], ["Ga", 0.5, 0.25, 0.1675], ["In", 0.75, 0.0, 0.1675], ["Ga", 0.5, 0.75, 0.1675], ["In", 0.75, 0.5, 0.1675], ["As", 0.1151, 0.125, 0.1257], ["As", 0.385, 0.375, 0.1257], ["As", 0.1151, 0.625, 0.1257], ["As", 0.385, 0.875, 0.1257], ["As", 0.6151, 0.125, 0.1257], ["As", 0.885, 0.375, 0.1257], ["As", 0.6151, 0.625, 0.1257], ["As", 0.885, 0.875, 0.1257], ["Ga", 0.992, 0.0035, 0.0832], ["In", 0.244, 0.2572, 0.0853], ["Ga", 0.0015, 0.5078, 0.0844], ["In", 0.2537, 0.7416, 0.0825], ["Ga", 0.5028, 0.0039, 0.0834], ["In", 0.7466, 0.2518, 0.0832], ["Ga", 0.4987, 0.5046, 0.083], ["In", 0.7426, 0.7614, 0.0828], ["As", 0.1184, 0.3861, 0.0432], ["As", 0.3932, 0.1421, 0.0451], ["As", 0.1116, 0.8734, 0.0457], ["As", 0.3898, 0.6229, 0.0369], ["As", 0.6081, 0.3757, 0.0408], ["As", 0.8761, 0.1307, 0.0391], ["As", 0.6152, 0.8921, 0.0363], ["As", 0.8908, 0.6435, 0.0455], ["Ga", 0.0086, 0.2558, 0.0041], ["In", 0.2544, 0.0066, 0.0151], ["Ga", 0.9813, 0.7806, 0.0], ["In", 0.2841, 0.4592, 0.9981], ["Ga", 0.4888, 0.2584, 0.9961], ["In", 0.7294, 0.0341, 0.9893], ["Ga", 0.4793, 0.7812, 0.998], ["In", 0.7501, 0.515, 0.0108], ["Si", 0.1574, 0.4152, 0.7298], ["O", 0.4313, 0.8195, 0.6977], ["O", 0.6565, 0.5272, 0.4473], ["O", 0.7787, 0.1236, 0.4824], ["O", 0.3729, 0.3311, 0.9662], ["O", 0.8014, 0.0851, 0.726], ["O", 0.6732, 0.9848, 0.5961], ["O", 0.2471, 0.6878, 0.5564], ["Si", 0.6722, 0.4373, 0.9031], ["Si", 0.9284, 0.9715, 0.9397], ["Si", 0.3667, 0.4503, 0.4904], ["O", 0.7626, 0.8012, 0.6248], ["O", 0.5408, 0.7499, 0.9429], ["O", 0.7679, 0.2843, 0.6918], ["O", 0.9585, 0.6759, 0.8715], ["O", 0.3493, 0.314, 0.868], ["O", 0.0097, 0.1686, 0.6297], ["O", 0.9825, 0.8812, 0.9125], ["O", 0.4004, 0.2306, 0.6412], ["O", 0.6447, 0.6465, 0.992], ["O", 0.7901, 0.9923, 0.93], ["O", 0.7623, 0.6264, 0.8455], ["Al", 0.7148, 0.3885, 0.6627], ["Si", 0.2895, 0.8871, 0.9407], ["O", 0.3218, 0.1176, 0.5326], ["O", 0.4133, 0.9174, 0.9213], ["O", 0.611, 0.1743, 0.9697], ["O", 0.0929, 0.5661, 0.4416], ["O", 0.5694, 0.3795, 0.6604], ["O", 0.7349, 0.3252, 0.4715], ["O", 0.1971, 0.7941, 0.6903], ["Al", 0.9098, 0.7535, 0.9136], ["O", 0.3225, 0.1753, 0.4591], ["O", 0.6447, 0.5612, 0.9209], ["O", 0.4026, 0.4242, 0.4455], ["Al", 0.8885, 0.8578, 0.6363], ["O", 0.9929, 0.3177, 0.8144], ["O", 0.1844, 0.5439, 0.9615], ["O", 0.3533, 0.4363, 0.6598], ["Si", 0.286, 0.5978, 0.5891], ["Si", 0.6734, 0.3117, 0.5767], ["O", 0.2125, 0.9989, 0.9542], ["Si", 0.1431, 0.6026, 0.4822], ["O", 0.95, 0.9614, 0.6024], ["O", 0.8291, 0.5032, 0.4994], ["Si", 0.6975, 0.1501, 0.8486], ["O", 0.2466, 0.9371, 0.8011], ["Al", 0.669, 0.0209, 0.4865], ["O", 0.8574, 0.9305, 0.5311], ["Si", 0.2924, 0.2125, 0.5016], ["Si", 0.9082, 0.4219, 0.9375], ["Si", 0.4893, 0.8184, 0.9037], ["Si", 0.8588, 0.3133, 0.8053], ["O", 0.4165, 0.2974, 0.7881], ["O", 0.2536, 0.1027, 0.6037], ["Si", 0.7525, 0.2157, 0.7311], ["O", 0.544, 0.8079, 0.6064], ["Si", 0.0897, 0.4117, 0.806], ["Si", 0.1999, 0.8131, 0.5685], ["O", 0.7256, 0.5101, 0.7264], ["O", 0.3719, 0.6686, 0.6169], ["O", 0.2039, 0.2026, 0.9207], ["O", 0.577, 0.671, 0.73], ["O", 0.184, 0.3038, 0.6292], ["O", 0.4711, 0.5207, 0.5105], ["O", 0.8998, 0.9892, 0.6676], ["Si", 0.2711, 0.1897, 0.6385], ["O", 0.6043, 0.0567, 0.5287], ["Al", 0.0565, 0.5625, 0.8769], ["O", 0.8175, 0.5169, 0.6591], ["O", 0.821, 0.8219, 0.8702], ["O", 0.4221, 0.2894, 0.7117], ["O", 0.6202, 0.195, 0.5916], ["O", 0.2937, 0.7658, 0.7575], ["Si", 0.1529, 0.1491, 0.7177], ["O", 0.2399, 0.7621, 0.9573], ["O", 0.0741, 0.4613, 0.7629], ["O", 0.2863, 0.4368, 0.7451], ["O", 0.1763, 0.6503, 0.8961], ["O", 0.2908, 0.9148, 0.562], ["Si", 0.0477, 0.2143, 0.5267], ["O", 0.863, 0.4369, 0.4281], ["O", 0.1314, 0.1593, 0.9917], ["Si", 0.3112, 0.7579, 0.7122], ["O", 0.7456, 0.0241, 0.8459], ["O", 0.0061, 0.085, 0.9364], ["O", 0.4329, 0.058, 0.7735], ["O", 0.6709, 0.1632, 0.8946], ["O", 0.1338, 0.2798, 0.7275], ["Si", 0.3164, 0.2783, 0.8256], ["O", 0.2452, 0.5118, 0.4928], ["Si", 0.8066, 0.2441, 0.5021], ["Al", 0.9871, 0.9546, 0.5508], ["O", 0.898, 0.9025, 0.4376], ["Si", 0.1249, 0.829, 0.6531], ["Si", 0.4896, 0.6913, 0.6953], ["O", 0.0077, 0.475, 0.9114], ["O", 0.748, 0.3785, 0.6102], ["O", 0.5981, 0.8666, 0.8835], ["Al", 0.8375, 0.5772, 0.7046], ["Si", 0.3318, 0.0422, 0.5703], ["Si", 0.906, 0.5906, 0.525], ["O", 0.6431, 0.4443, 0.858], ["Si", 0.6636, 0.6711, 0.9474], ["O", 0.5728, 0.3906, 0.5609], ["O", 0.858, 0.5144, 0.9665], ["O", 0.918, 0.8968, 0.7378], ["O", 0.5549, 0.6513, 0.6572], ["Al", 0.3387, 0.2613, 0.9152], ["O", 0.9414, 0.2624, 0.5018], ["O", 0.7066, 0.8707, 0.4817], ["Si", 0.2606, 0.754, 0.874], ["O", 0.3641, 0.4938, 0.5725], ["Si", 0.1363, 0.1177, 0.9472], ["O", 0.8849, 0.7558, 0.7987], ["O", 0.8124, 0.4431, 0.8076], ["O", 0.7972, 0.2381, 0.8369], ["Si", 0.5888, 0.0713, 0.5737], ["O", 0.5095, 0.4617, 0.7446], ["Si", 0.7701, 0.4601, 0.4604], ["O", 0.854, 0.7127, 0.5109], ["Al", 0.8696, 0.4796, 0.6107], ["Si", 0.4062, 0.3745, 0.7473], ["Al", 0.7303, 0.9325, 0.8832], ["O", 0.1998, 0.7264, 0.4773], ["O", 0.9816, 0.3947, 0.625], ["O", 0.1578, 0.243, 0.502], ["O", 0.5568, 0.5987, 0.5809], ["O", 0.2263, 0.866, 0.8968], ["O", 0.6289, 0.564, 0.7935], ["O", 0.8007, 0.3936, 0.9087], ["O", 0.1124, 0.969, 0.6529], ["O", 0.081, 0.8437, 0.55], ["O", 0.211, 0.3507, 0.8106], ["O", 0.5861, 0.349, 0.9238], ["O", 0.8383, 0.27, 0.7626], ["O", 0.3644, 0.632, 0.7028], ["O", 0.2234, 0.741, 0.8302], ["O", 0.1838, 0.545, 0.6128], ["O", 0.2884, 0.1448, 0.8212], ["O", 0.2228, 0.087, 0.7501], ["Si", 0.8567, 0.7224, 0.8418], ["Al", 0.5266, 0.1695, 0.781], ["Si", 0.9518, 0.7768, 0.7585], ["O", 0.8846, 0.5591, 0.5695], ["Si", 0.612, 0.55, 0.7486], ["O", 0.0555, 0.2869, 0.566], ["O", 0.0216, 0.7034, 0.9524], ["Si", 0.3025, 0.055, 0.7861], ["O", 0.188, 0.7995, 0.6146], ["O", 0.3668, 0.889, 0.987], ["Si", 0.493, 0.5006, 0.556], ["O", 0.2227, 0.1426, 0.6781], ["O", 0.7629, 0.2765, 0.5439], ["O", 0.6255, 0.2076, 0.7472], ["O", 0.4527, 0.1701, 0.9199], ["O", 0.0381, 0.0847, 0.5383], ["O", 0.04, 0.5887, 0.5138], ["O", 0.7798, 0.7358, 0.9378], ["Si", 0.5808, 0.2099, 0.9243], ["Si", 0.5067, 0.6794, 0.6146], ["O", 0.028, 0.0887, 0.7154], ["O", 0.9493, 0.3102, 0.9605], ["O", 0.9155, 0.9168, 0.9831], ["O", 0.0856, 0.5187, 0.8329], ["O", 0.0826, 0.7904, 0.7723], ["O", 0.3982, 0.7338, 0.8811], ["O", 0.5836, 0.1738, 0.8257], ["Al", 0.2123, 0.4542, 0.6497], ["Si", 0.4428, 0.3378, 0.6679], ["Si", 0.9121, 0.0159, 0.7153], ["Si", 0.7106, 0.515, 0.8259], ["Si", 0.2087, 0.8099, 0.7901], ["Si", 0.781, 0.8255, 0.519], ["O", 0.4598, 0.0431, 0.5857], ["O", 0.3936, 0.9056, 0.4435], ["O", 0.692, 0.7977, 0.5528], ["O", 0.6015, 0.0681, 0.4438], ["O", 0.9149, 0.6763, 0.729], ["Si", 0.0037, 0.0366, 0.6375], ["O", 0.9975, 0.7774, 0.6542], ["Si", 0.6696, 0.8482, 0.5948], ["O", 0.1312, 0.4736, 0.69], ["Si", 0.155, 0.663, 0.9443], ["Si", 0.0522, 0.2894, 0.611], ["O", 0.3605, 0.3288, 0.512]]}, "structure_after_r2scan": {"lattice_angstrom": [[11.782, 0.0, 0.0], [0.0, 11.782, 0.0], [0.0, 0.0, 35.159]], "sites_fractional": [["Ga", 0.9778, 0.9667, 0.403], ["In", 0.2833, 0.2776, 0.4163], ["Ga", 0.9829, 0.4998, 0.4103], ["In", 0.2765, 0.7701, 0.4319], ["Ga", 0.4765, 0.9891, 0.4159], ["In", 0.7063, 0.1873, 0.4227], ["Ga", 0.5205, 0.4839, 0.419], ["In", 0.7595, 0.7931, 0.4235], ["As", 0.115, 0.3707, 0.3773], ["As", 0.3861, 0.1303, 0.3735], ["As", 0.1308, 0.8578, 0.3777], ["As", 0.395, 0.627, 0.3841], ["As", 0.6165, 0.349, 0.3767], ["As", 0.8825, 0.1316, 0.3781], ["As", 0.6081, 0.8726, 0.3761], ["As", 0.8735, 0.6434, 0.377], ["Ga", 0.0023, 0.2508, 0.3342], ["In", 0.2476, 0.9989, 0.3355], ["Ga", 0.0002, 0.7499, 0.3347], ["In", 0.255, 0.5053, 0.3385], ["Ga", 0.4984, 0.2471, 0.332], ["In", 0.7486, 0.9988, 0.3356], ["Ga", 0.4983, 0.744, 0.3358], ["In", 0.7483, 0.4978, 0.338], ["As", 0.1151, 0.125, 0.2932], ["As", 0.385, 0.375, 0.2932], ["As", 0.1151, 0.625, 0.2932], ["As", 0.385, 0.875, 0.2932], ["As", 0.6151, 0.125, 0.2932], ["As", 0.885, 0.375, 0.2932], ["As", 0.6151, 0.625, 0.2932], ["As", 0.885, 0.875, 0.2932], ["Ga", 0.0, 0.0, 0.2513], ["In", 0.25, 0.25, 0.2513], ["Ga", 0.0, 0.5, 0.2513], ["In", 0.25, 0.75, 0.2513], ["Ga", 0.5, 0.0, 0.2513], ["In", 0.75, 0.25, 0.2513], ["Ga", 0.5, 0.5, 0.2513], ["In", 0.75, 0.75, 0.2513], ["As", 0.1151, 0.375, 0.2094], ["As", 0.385, 0.125, 0.2094], ["As", 0.1151, 0.875, 0.2094], ["As", 0.385, 0.625, 0.2094], ["As", 0.6151, 0.375, 0.2094], ["As", 0.885, 0.125, 0.2094], ["As", 0.6151, 0.875, 0.2094], ["As", 0.885, 0.625, 0.2094], ["Ga", 0.0, 0.25, 0.1675], ["In", 0.25, 0.0, 0.1675], ["Ga", 0.0, 0.75, 0.1675], ["In", 0.25, 0.5, 0.1675], ["Ga", 0.5, 0.25, 0.1675], ["In", 0.75, 0.0, 0.1675], ["Ga", 0.5, 0.75, 0.1675], ["In", 0.75, 0.5, 0.1675], ["As", 0.1151, 0.125, 0.1257], ["As", 0.385, 0.375, 0.1257], ["As", 0.1151, 0.625, 0.1257], ["As", 0.385, 0.875, 0.1257], ["As", 0.6151, 0.125, 0.1257], ["As", 0.885, 0.375, 0.1257], ["As", 0.6151, 0.625, 0.1257], ["As", 0.885, 0.875, 0.1257], ["Ga", 0.9917, 0.0021, 0.0832], ["In", 0.2435, 0.2568, 0.0852], ["Ga", 0.0017, 0.5057, 0.0847], ["In", 0.2528, 0.7416, 0.0824], ["Ga", 0.5024, 0.0028, 0.0833], ["In", 0.746, 0.2509, 0.0829], ["Ga", 0.4994, 0.5026, 0.0826], ["In", 0.742, 0.7605, 0.0826], ["As", 0.1142, 0.3823, 0.0427], ["As", 0.3893, 0.1379, 0.0451], ["As", 0.107, 0.8692, 0.045], ["As", 0.3857, 0.6182, 0.0369], ["As", 0.605, 0.3714, 0.04], ["As", 0.8731, 0.1251, 0.0388], ["As", 0.6109, 0.8875, 0.0363], ["As", 0.8912, 0.6401, 0.0459], ["Ga", 0.0054, 0.2489, 0.0041], ["In", 0.2485, 0.0044, 0.0147], ["Ga", 0.9772, 0.7737, 0.9996], ["In", 0.279, 0.4541, 0.9977], ["Ga", 0.4823, 0.253, 0.996], ["In", 0.7267, 0.0263, 0.9897], ["Ga", 0.4711, 0.777, 0.9987], ["In", 0.7505, 0.5101, 0.0115], ["Si", 0.1381, 0.3978, 0.7288], ["O", 0.4158, 0.7994, 0.6977], ["O", 0.6487, 0.5158, 0.4487], ["O", 0.7701, 0.1101, 0.4832], ["O", 0.3651, 0.324, 0.9658], ["O", 0.7972, 0.0708, 0.7287], ["O", 0.6576, 0.965, 0.5968], ["O", 0.2353, 0.6716, 0.557], ["Si", 0.664, 0.426, 0.9058], ["Si", 0.9217, 0.961, 0.939], ["Si", 0.3572, 0.438, 0.4909], ["O", 0.7498, 0.7815, 0.6243], ["O", 0.533, 0.739, 0.9439], ["O", 0.7527, 0.2648, 0.6932], ["O", 0.9456, 0.6592, 0.8713], ["O", 0.34, 0.3051, 0.8686], ["O", 0.9946, 0.1514, 0.6327], ["O", 0.9753, 0.8694, 0.912], ["O", 0.3869, 0.2114, 0.6417], ["O", 0.6437, 0.6409, 0.9935], ["O", 0.7836, 0.9809, 0.9293], ["O", 0.743, 0.6167, 0.8469], ["Al", 0.7008, 0.3666, 0.663], ["Si", 0.2835, 0.8789, 0.9408], ["O", 0.3105, 0.1025, 0.5323], ["O", 0.4078, 0.9065, 0.9211], ["O", 0.602, 0.1621, 0.9706], ["O", 0.0849, 0.5544, 0.4428], ["O", 0.556, 0.3593, 0.6603], ["O", 0.7288, 0.3126, 0.4713], ["O", 0.1816, 0.777, 0.6907], ["Al", 0.9027, 0.7418, 0.9134], ["O", 0.304, 0.1627, 0.4587], ["O", 0.6368, 0.5492, 0.9238], ["O", 0.3941, 0.4157, 0.4458], ["Al", 0.8736, 0.8405, 0.6369], ["O", 0.9768, 0.3078, 0.8169], ["O", 0.1803, 0.5351, 0.9599], ["O", 0.3398, 0.416, 0.6611], ["Si", 0.2729, 0.5794, 0.5893], ["Si", 0.6605, 0.2931, 0.5773], ["O", 0.2064, 0.9913, 0.9534], ["Si", 0.1337, 0.5915, 0.4835], ["O", 0.9339, 0.946, 0.6035], ["O", 0.8215, 0.4883, 0.5004], ["Si", 0.6828, 0.1368, 0.8497], ["O", 0.219, 0.9295, 0.7968], ["Al", 0.6611, 0.0071, 0.4869], ["O", 0.8416, 0.9134, 0.5333], ["Si", 0.2793, 0.1985, 0.5017], ["Si", 0.904, 0.4108, 0.9376], ["Si", 0.482, 0.8053, 0.9042], ["Si", 0.8434, 0.3037, 0.8067], ["O", 0.4022, 0.2775, 0.7888], ["O", 0.2398, 0.0868, 0.6037], ["Si", 0.7419, 0.199, 0.7332], ["O", 0.5301, 0.7871, 0.608], ["Si", 0.0784, 0.3951, 0.807], ["Si", 0.1863, 0.7964, 0.5692], ["O", 0.7081, 0.4933, 0.7293], ["O", 0.3584, 0.6477, 0.6178], ["O", 0.1951, 0.1954, 0.9205], ["O", 0.5573, 0.652, 0.7323], ["O", 0.1699, 0.2853, 0.6315], ["O", 0.4625, 0.5052, 0.5117], ["O", 0.8875, 0.9705, 0.6695], ["Si", 0.2576, 0.1706, 0.6395], ["O", 0.5943, 0.0401, 0.5291], ["Al", 0.0496, 0.5509, 0.8763], ["O", 0.8006, 0.4953, 0.6609], ["O", 0.8145, 0.8114, 0.8696], ["O", 0.4125, 0.2678, 0.7123], ["O", 0.6094, 0.1756, 0.5922], ["O", 0.2799, 0.7529, 0.7577], ["Si", 0.1391, 0.1368, 0.7181], ["O", 0.2331, 0.7536, 0.9568], ["O", 0.0595, 0.4404, 0.7635], ["O", 0.2678, 0.4069, 0.7445], ["O", 0.1663, 0.6434, 0.8955], ["O", 0.275, 0.8997, 0.5617], ["Si", 0.0354, 0.1974, 0.5286], ["O", 0.8551, 0.4295, 0.4282], ["O", 0.1257, 0.1499, 0.9913], ["Si", 0.2954, 0.7404, 0.7125], ["O", 0.7328, 0.0118, 0.8463], ["O", 0.9991, 0.0744, 0.936], ["O", 0.4176, 0.0395, 0.7749], ["O", 0.6601, 0.151, 0.8957], ["O", 0.1017, 0.2671, 0.7202], ["Si", 0.3046, 0.2614, 0.8273], ["O", 0.2369, 0.5012, 0.4936], ["Si", 0.7966, 0.2308, 0.5026], ["Al", 0.9723, 0.9378, 0.5522], ["O", 0.8856, 0.9027, 0.4356], ["Si", 0.1112, 0.8115, 0.6531], ["Si", 0.4727, 0.6707, 0.6968], ["O", 0.0021, 0.4622, 0.9105], ["O", 0.735, 0.3591, 0.6108], ["O", 0.5917, 0.8501, 0.8836], ["Al", 0.8208, 0.5544, 0.7065], ["Si", 0.3178, 0.0267, 0.5702], ["Si", 0.8963, 0.5755, 0.5266], ["O", 0.6302, 0.4316, 0.861], ["Si", 0.6566, 0.6623, 0.9487], ["O", 0.5586, 0.3705, 0.5618], ["O", 0.859, 0.504, 0.9673], ["O", 0.9027, 0.8747, 0.7385], ["O", 0.5393, 0.6298, 0.6591], ["Al", 0.3302, 0.2537, 0.9162], ["O", 0.9313, 0.2489, 0.5036], ["O", 0.6977, 0.856, 0.4819], ["Si", 0.2527, 0.7456, 0.8741], ["O", 0.3511, 0.4758, 0.5724], ["Si", 0.1288, 0.1088, 0.9467], ["O", 0.8692, 0.7344, 0.7988], ["O", 0.7968, 0.4334, 0.8096], ["O", 0.7794, 0.2268, 0.8372], ["Si", 0.5761, 0.0527, 0.5739], ["O", 0.4905, 0.4433, 0.7457], ["Si", 0.7628, 0.4483, 0.4611], ["O", 0.8421, 0.6972, 0.5128], ["Al", 0.8556, 0.4615, 0.6122], ["Si", 0.3906, 0.3518, 0.7478], ["Al", 0.722, 0.9195, 0.8835], ["O", 0.1893, 0.7162, 0.4784], ["O", 0.9672, 0.3769, 0.627], ["O", 0.1456, 0.2291, 0.5044], ["O", 0.5449, 0.578, 0.5829], ["O", 0.2206, 0.8585, 0.8965], ["O", 0.6071, 0.5443, 0.796], ["O", 0.7933, 0.384, 0.91], ["O", 0.0995, 0.9512, 0.6524], ["O", 0.0658, 0.8263, 0.5515], ["O", 0.1955, 0.3259, 0.811], ["O", 0.5794, 0.3371, 0.9266], ["O", 0.8253, 0.2615, 0.7637], ["O", 0.3464, 0.6129, 0.7041], ["O", 0.2156, 0.7348, 0.8303], ["O", 0.171, 0.5244, 0.6125], ["O", 0.2813, 0.1262, 0.8254], ["O", 0.2147, 0.1054, 0.7539], ["Si", 0.8425, 0.7073, 0.8424], ["Al", 0.5132, 0.1497, 0.7826], ["Si", 0.9373, 0.7548, 0.759], ["O", 0.8739, 0.5413, 0.571], ["Si", 0.5929, 0.5314, 0.751], ["O", 0.0419, 0.2656, 0.5687], ["O", 0.0147, 0.6936, 0.952], ["Si", 0.2873, 0.0456, 0.7876], ["O", 0.1774, 0.7815, 0.6152], ["O", 0.3586, 0.8829, 0.9867], ["Si", 0.4811, 0.4822, 0.5572], ["O", 0.2119, 0.1206, 0.6792], ["O", 0.7497, 0.2622, 0.5441], ["O", 0.6158, 0.1855, 0.7497], ["O", 0.4429, 0.1606, 0.9207], ["O", 0.0245, 0.0664, 0.5384], ["O", 0.0303, 0.5766, 0.5151], ["O", 0.7722, 0.7256, 0.9372], ["Si", 0.5715, 0.1983, 0.9257], ["Si", 0.4931, 0.6587, 0.6163], ["O", 0.0239, 0.0594, 0.718], ["O", 0.9458, 0.2978, 0.9597], ["O", 0.9096, 0.9082, 0.9825], ["O", 0.0838, 0.5049, 0.8329], ["O", 0.068, 0.7674, 0.7727], ["O", 0.3896, 0.7217, 0.8816], ["O", 0.5666, 0.1575, 0.8277], ["Al", 0.1997, 0.4383, 0.6506], ["Si", 0.4298, 0.3176, 0.6686], ["Si", 0.9029, 0.9955, 0.7172], ["Si", 0.6936, 0.5028, 0.8282], ["Si", 0.1929, 0.7973, 0.7896], ["Si", 0.7664, 0.8088, 0.5201], ["O", 0.4462, 0.0254, 0.5852], ["O", 0.3855, 0.8981, 0.4422], ["O", 0.6734, 0.7803, 0.5526], ["O", 0.5949, 0.0572, 0.4441], ["O", 0.9007, 0.6545, 0.7294], ["Si", 0.9891, 0.0187, 0.6388], ["O", 0.9839, 0.7599, 0.6536], ["Si", 0.6543, 0.8285, 0.5952], ["O", 0.1189, 0.4669, 0.6905], ["Si", 0.1481, 0.6547, 0.9438], ["Si", 0.0381, 0.2712, 0.6137], ["O", 0.3492, 0.3145, 0.5111]]}, "definitions": "The barrier for holes is the channel's valence edge less the insulator's, and that for electrons is the insulator's conduction edge less the channel's. By our own rule, the glass's valence edge passes over one filled level for every 20 anions, which in oxides usually puts it 0.2 to 0.7 eV under the highest, and with nitrogen can put it further. Its conduction edge passes over up to as many empty levels that are spread over fewer than ten atoms.", "run_times": ["r²SCAN and HSE06 on the channel's crystal in our DFT code (8 atoms): 279 s on 16 vCPUs (AMD EPYC).", "melt, quench and vibrations of the glass with PET-MAD, 6 runs (116 atoms): 2,184 to 2,346 s each on 4 vCPUs (AMD EPYC).", "r²SCAN relaxation of the glass in our DFT code, 6 runs (116 atoms): 107 to 225 s each on 16 vCPUs (AMD EPYC, Intel Xeon).", "levels of the glass in our DFT code, once with HSE06 and twice with dielectric-dependent PBE0, 6 runs (116 atoms): 189 to 423 s each on 16 vCPUs (AMD EPYC).", "melt and quench of the insulator on the channel with PET-MAD, 10 runs (274 atoms): 495 to 1,045 s each on 16 vCPUs (AMD EPYC, Intel Xeon).", "r²SCAN relaxation of the stack in our DFT code, 10 runs (274 atoms): 295 to 503 s each on 16 vCPUs (AMD EPYC, Intel Xeon)."]}